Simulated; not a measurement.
{"reaction": "ZnH(vinyl) → ZnH2 + C2H2", "what": "β-Hydride elimination from vinyl in hydrido(vinyl)zinc, in the gas", "ligands": {"vinyl": "vinyl"}, "about": "Each species is calculated as one uncharged molecule in vacuum, in its lowest form found, whatever its form in a real solid, liquid or vapour. Molecules are chosen to fill series, and some have never been made.", "series": ["β-Hydride elimination from vinyl in MH(vinyl), in the gas", "β-Hydride elimination from X in ZnHX, in the gas", "β-Hydride elimination from vinyl in Zn(vinyl)Z, in the gas"], "method": {"program": "The DFT code, in Gaussian basis sets, with all electrons and scalar relativity (X2C).", "structures": "Shapes, conformers and spins were searched with the learned potential OrbMol-v2. The lowest few of each spin were then relaxed in PBE0-D3(BJ), which also gave the harmonic vibrations. That used x2c-TZVPPall on C and H, and the energies' basis on other atoms.", "energies": "Single points on those structures, each with a search for lower electronic states, in x2c-TZVPPall (quadruple zeta from K on) with added diffuse functions, and with no counterpoise correction. Open shells are unrestricted, and so is a singlet where that lowers it. Each species has the spin that is lowest in ωB97M-V, which is the main method. ωB97M(2) is a double hybrid.", "CCSD(T)": "On restricted Hartree–Fock orbitals, in x2c-TZVPPall, plus MP2's change on going to x2c-QZVPPall with added diffuse functions. Hf to Hg instead have cc-pwCVTZ-PP and cc-pwCVQZ-PP, with core potentials. The valence is correlated, with any shells just under it, and the rest is frozen. It isn't extrapolated to a complete basis.", "thermal_terms": "An ideal gas at 1 bar, of rigid rotors with PBE0-D3(BJ)'s unscaled harmonic vibrations. The entropy of modes under about 100 cm⁻¹ is damped by Grimme's formula. Only one conformer counts, so entropies and free energies of floppy molecules are rough. All the methods share these terms, and the spin–orbit shift.", "charges_and_bond_orders": "Intrinsic charges and spin populations come from the DFT code's own form of intrinsic atomic orbitals, and bond orders are Wiberg–Mayer indices in similar orbitals.", "spin_orbit_coupling": "Only degenerate radicals' first-order lowering is counted, from their PBE0 orbitals, or for a free atom from the DFT code's built-in PBE atom."}, "check_against_measurements": "This kind of step is unchecked, as the check had no such case. On 16 measured enthalpies of reductive elimination (of H2, CH4, SiH4 or a halogen, mostly from groups 13 and 14), ωB97M-V is off by a mean of 11 kJ/mol (3.7%), and passes the marks that were set beforehand.", "check_of_the_search": "Of 139 random reactions that were searched again, with 2.5 times the effort and other random starts, 0 of 263 species and 2 of 32 saddles came out over 4 kJ/mol lower. The largest fall in a barrier was 41 kJ/mol (13%). The reaction enthalpies moved by a mean of 0.1 kJ/mol (0.04%). That leaves out 1 whose repeat hadn't ended.", "products_less_reactants": {"enthalpy_at_298_K_kJ_per_mol": {"ωB97M-V": 160.8, "PBE0-D3(BJ)": 181.7, "r²SCAN-D4": 173.9, "ωB97M(2)": 160.4, "CCSD(T)": 164.4}, "agreement": "The 5 values agree on its sign. They span 21 kJ/mol, or 13% of ωB97M-V's.", "its_parts_kJ_per_mol": {"ωB97M-V electronic energy": 178.8, "spin–orbit shift": 0.0, "PBE0-D3(BJ) zero-point energy": -22.9, "heating to 298 K": 5.0}, "PBE0-D3(BJ)_entropy_at_298_K_J_per_mol_K": 115, "ωB97M-V_Gibbs_energy_at_1_bar_kJ_per_mol": {"298 K": 127, "500 K": 103, "700 K": 79}, "D3(BJ)_dispersion's_part_of_PBE0's_value_kJ_per_mol": 4.9}, "barrier": {"path": "One step, in the reactant's spin, in which a hydrogen moves from the ligand's β carbon to the centre, through a four-membered ring. No other mechanism was searched, and one may be faster.", "search": "It's the lowest found in 16 tries with the learned potential OrbMol-v2, refined in PBE0-D3(BJ). It was followed downhill to both sides in PBE0-D3(BJ) too.", "check_against_measurements": "This reaction counts as unchecked, as the check had too few cases like it. A check on 9 measured activation energies (of β-hydride elimination from alkyls of B, Al and Ga, and of the decay of SiH4, Si2H6 and GeH4) missed its marks, as only 5 gave a saddle in PBE0. With ωB97M-V added for such saddles, 9 of the same cases give one, and ωB97M-V is off by a mean of 10 kJ/mol (6.3%), and most on Si2H6, whose saddle lies under its products. Its changes between like molecules are 83% off, and too few are clear for a verdict.", "from_the_separate_reactants_to_the_saddle_without_tunnelling": {"enthalpy_at_298_K_kJ_per_mol": {"ωB97M-V": 228.3, "PBE0-D3(BJ)": 229.6, "r²SCAN-D4": 210.8, "ωB97M(2)": 229.0, "CCSD(T)": 228.2}, "agreement": "The 5 values agree on its sign. They span 19 kJ/mol, or 8% of ωB97M-V's.", "its_parts_kJ_per_mol": {"ωB97M-V electronic energy": 247.3, "spin–orbit shift": 0.0, "PBE0-D3(BJ) zero-point energy": -19.2, "heating to 298 K": 0.1}, "PBE0-D3(BJ)_entropy_at_298_K_J_per_mol_K": -1, "ωB97M-V_Gibbs_energy_at_1_bar_kJ_per_mol": {"298 K": 229, "500 K": 229, "700 K": 228}, "D3(BJ)_dispersion's_part_of_PBE0's_value_kJ_per_mol": -0.6}, "saddle_in_PBE0-D3(BJ)": {"imaginary_wavenumber_cm⁻¹": 774, "breaking": [{"bond": "C–H", "length_Å": 1.817, "order": 0.34}, {"bond": "Zn–C", "length_Å": 2.069, "order": 0.14}], "forming": [{"bond": "Zn–H", "length_Å": 1.613, "order": 0.21}], "moving_hydrogen's_intrinsic_charge_e": -0.41, "centre's_intrinsic_charge_e": 1.27, "atoms_Å": "Zn 0.000 0.000 0.000; H -0.666 -0.532 1.245; C 0.543 0.478 -1.988; C -0.486 -0.235 -1.997; H 1.333 1.048 -2.434; H 1.277 0.909 -0.382; H -1.218 -0.712 -2.620"}}, "rates": {"method": "Transition-state theory for this one path, with no tunnelling or recrossing. It's capped where the step or its reverse would outrun the collisions of hard spheres 5 Å across. It's the forward rate alone, in the high-pressure limit, so a small molecule at a reactor's pressure can be far slower, and a surface far faster. The rates aren't checked against measurements, and an error of 10 kJ/mol changes one 8-fold at 300 °C. The methods share their entropies, whose error can be tenfold too, and isn't in the spread.", "200 °C": {"log10_of_the_rate_per_s": {"ωB97M-V": -12.3, "PBE0-D3(BJ)": -12.4, "r²SCAN-D4": -10.3, "ωB97M(2)": -12.3, "CCSD(T)": -12.2}, "spread_across_methods_in_powers_of_ten": 2.1, "in_ωB97M-V": {"set_by": "the saddle", "ΔH_kJ_per_mol": 229, "log10_of_the_prefactor_of_exp(−ΔH/RT)_per_s": 13.0}}, "300 °C": {"log10_of_the_rate_per_s": {"ωB97M-V": -7.8, "PBE0-D3(BJ)": -7.9, "r²SCAN-D4": -6.2, "ωB97M(2)": -7.8, "CCSD(T)": -7.7}, "spread_across_methods_in_powers_of_ten": 1.7, "in_ωB97M-V": {"set_by": "the saddle", "ΔH_kJ_per_mol": 230, "log10_of_the_prefactor_of_exp(−ΔH/RT)_per_s": 13.2}}, "400 °C": {"log10_of_the_rate_per_s": {"ωB97M-V": -4.6, "PBE0-D3(BJ)": -4.7, "r²SCAN-D4": -3.2, "ωB97M(2)": -4.6, "CCSD(T)": -4.6}, "spread_across_methods_in_powers_of_ten": 1.5, "in_ωB97M-V": {"set_by": "the saddle", "ΔH_kJ_per_mol": 230, "log10_of_the_prefactor_of_exp(−ΔH/RT)_per_s": 13.3}}}, "species": [{"species": "ZnH(vinyl)", "name": "hydrido(vinyl)zinc", "formula": "C2H4Zn", "spin": "singlet", "starts_relaxed": {"by the learned potential": 32, "by DFT, until clearly higher": 3}, "in_PBE0-D3(BJ)": {"bonds_to_the_centre": [{"ligand": "H", "count": 1, "distances_Å": {"Zn–H": 1.522}, "bond_order": 0.56, "relaxed_force_constant_N_per_m": 224, "ligand's_intrinsic_charge_e": -0.51}, {"ligand": "vinyl", "count": 1, "distances_Å": {"Zn–C": 1.914}, "bond_order": 0.48, "relaxed_force_constant_N_per_m": 244, "ligand's_intrinsic_charge_e": -0.6}], "angles_degrees": {"C–Zn–H": [179]}, "centre's_charge_e": {"intrinsic": 1.11, "Bader": 0.79}, "dipole_moment_D": 0.44, "highest_filled_level_eV": -7.65, "orbital_gap_eV": 6.77, "zero_point_energy_kJ_per_mol": 125.5, "entropy_at_298_K_J_per_mol_K": 286, "strongest_harmonic_infrared_bands_[cm⁻¹,km/mol]": [[487, 63], [545, 103], [575, 33], [994, 40], [1959, 206]], "atoms_Å": "Zn 0.000 0.000 0.000; H -0.343 -0.330 1.446; C 1.506 1.167 -2.154; C 0.452 0.425 -1.811; H 1.746 1.394 -3.191; H 2.189 1.589 -1.421; H -0.162 0.057 -2.633"}}, {"species": "ZnH2", "name": "zinc dihydride", "formula": "H2Zn", "spin": "singlet", "starts_relaxed": {"by the learned potential": 8, "by DFT, until clearly higher": 3}, "in_PBE0-D3(BJ)": {"bonds_to_the_centre": [{"ligand": "H", "count": 2, "distances_Å": {"Zn–H": 1.527}, "bond_order": 0.51, "relaxed_force_constant_N_per_m": 222, "ligand's_intrinsic_charge_e": -0.51}], "angles_degrees": {"H–Zn–H": [180]}, "centre's_charge_e": {"intrinsic": 1.02, "Bader": 0.73}, "dipole_moment_D": 0.0, "highest_filled_level_eV": -8.05, "orbital_gap_eV": 7.32, "zero_point_energy_kJ_per_mol": 31.2, "entropy_at_298_K_J_per_mol_K": 201, "strongest_harmonic_infrared_bands_[cm⁻¹,km/mol]": [[662, 300], [1944, 315]], "atoms_Å": "Zn 0.000 0.000 0.000; H 1.428 -0.131 0.524; H -1.428 0.131 -0.524"}}, {"species": "C2H2", "name": "acetylene", "formula": "C2H2", "smiles": "C#C", "spin": "singlet"}], "run_times": ["search over shapes, conformers and spins, with the learned potential OrbMol-v2, 3 runs (3 to 7 atoms): 14 to 30 s each on 4 vCPUs (AMD EPYC).", "PBE0-D3(BJ) relaxations and vibrations, in the DFT code, 3 runs (3 to 7 atoms): 8 to 75 s each on 4 vCPUs (AMD EPYC).", "single points in four functionals, with PBE0's charges and bond orders, in the DFT code, 4 runs (3 to 7 atoms): 10 to 40 s each on 4 vCPUs (AMD EPYC).", "CCSD(T) in a triple-zeta basis, and MP2 in a quadruple-zeta one, in the DFT code, 2 runs (7 atoms): 23 to 27 s each on 8 vCPUs (AMD EPYC).", "CCSD(T) in a triple-zeta basis, and MP2 in a quadruple-zeta one, in the DFT code, 2 runs (3 to 4 atoms): 8 s each on 4 vCPUs (AMD EPYC).", "search for the saddle point, with the learned potential OrbMol-v2 (7 atoms): 74 s on 4 vCPUs (AMD EPYC).", "PBE0-D3(BJ) saddle search and vibrations, in the DFT code (7 atoms): 90 s on 4 vCPUs (AMD EPYC)."]}